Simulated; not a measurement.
{"formula": "Gd4Zr3O12", "space_group": "P-1", "property": "infrared spectrum", "method": {"name": "r²SCAN, from the harmonic vibrations at Γ and the Born charges, with those charges from Berry phases, and with the electronic permittivity in HSE06", "program": "dft", "known_error": "In our tests of r²SCAN on 200 measured infrared and Raman lines of 41 crystals, half of the frequencies were within 1.6% and nine in ten within 7%, soft ones worst, but no intensity was compared with a measurement; none of those tests was on a magnet."}, "notes": ["In our tests HSE06's electronic permittivity was 5% below the measured one in MnO, and 7 to 25% below PBEsol+U's in four oxides.", "By symmetry, the optical modes are 57Ag, seen in Raman spectra alone; and 54Au, seen in infrared spectra alone.", "Only a few kinds of bond are examined in naming a mode's motion, so it may also stretch others.", "The lines are at their harmonic, transverse frequencies. Stability away from Γ wasn't calculated. Intensities are areas, averaged over directions and for a mole of the formula as it's written. A relative one has the largest as 100, and is null where symmetry forbids the line. Only the main shares of the kinetic energy are given.", "The remaining notes are on the crystal's structure and ground state.", "The gap in r²SCAN is typically 20 to 30% too narrow, by our tests.", "r²SCAN can choose the wrong magnetic order, or give one to a crystal that really has none."], "caution": "Some of these results are doubtful; see the notes after them.", "structure": {"cell": {"a": 6.422, "b": 6.518, "c": 12.87, "alpha": 99.2, "beta": 99.13, "gamma": 99.34}, "sites": [["Gd", "2i", 0.1152, 0.1327, 0.4005], ["Gd", "2i", 0.1917, 0.3887, 0.6819], ["Gd", "2i", 0.206, 0.3897, 0.1811], ["Gd", "2i", 0.3567, 0.6973, 0.9489], ["Zr", "2i", 0.1075, 0.1424, 0.9049], ["Zr", "2i", 0.3524, 0.6711, 0.448], ["Zr", "2i", 0.4901, 0.9928, 0.7464], ["O", "2i", 0.0612, 0.8344, 0.9618], ["O", "2i", 0.0684, 0.4113, 0.8431], ["O", "2i", 0.0926, 0.8176, 0.462], ["O", "2i", 0.0965, 0.4367, 0.3434], ["O", "2i", 0.1804, 0.0554, 0.7185], ["O", "2i", 0.187, 0.0316, 0.2046], ["O", "2i", 0.313, 0.3994, 0.0261], ["O", "2i", 0.3297, 0.4224, 0.5325], ["O", "2i", 0.4194, 0.0733, 0.9043], ["O", "2i", 0.4289, 0.7017, 0.2962], ["O", "2i", 0.4284, 0.685, 0.7788], ["O", "2i", 0.479, 0.1168, 0.41]], "relaxed_in": "r²SCAN", "starting_structure": "a guess, made by putting other elements into another crystal's structure, and relaxing or resizing it with learned potentials"}, "values": {"infrared_active_lines": 54, "strongest_line_cm-1": 257, "its_intensity_km_per_mol": 2120, "total_intensity_km_per_mol": 19887, "highest_polar_longitudinal_frequency_cm-1": 720, "lines": [{"frequency_cm-1": 74, "symmetry": "Ag", "relative_intensity": null, "raman_active": true, "kinetic_energy": "Gd 70%, Zr 20%"}, {"frequency_cm-1": 78, "symmetry": "Au", "relative_intensity": 0, "raman_active": false, "kinetic_energy": "Gd 63%, Zr 26%"}, {"frequency_cm-1": 78, "symmetry": "Ag", "relative_intensity": null, "raman_active": true, "kinetic_energy": "Gd 79%"}, {"frequency_cm-1": 84, "symmetry": "Au", "relative_intensity": 0, "raman_active": false, "kinetic_energy": "Gd 67%, Zr 21%"}, {"frequency_cm-1": 90, "symmetry": "Ag", "relative_intensity": null, "raman_active": true, "kinetic_energy": "Gd 78%"}, {"frequency_cm-1": 98, "symmetry": "Au", "relative_intensity": 0, "raman_active": false, "kinetic_energy": "Gd 76%"}, {"frequency_cm-1": 101, "symmetry": "Ag", "relative_intensity": null, "raman_active": true, "kinetic_energy": "Gd 68%, Zr 25%"}, {"frequency_cm-1": 103, "symmetry": "Ag", "relative_intensity": null, "raman_active": true, "kinetic_energy": "Gd 82%"}, {"frequency_cm-1": 108, "symmetry": "Ag", "relative_intensity": null, "raman_active": true, "kinetic_energy": "Gd 61%, Zr 32%"}, {"frequency_cm-1": 108, "symmetry": "Au", "relative_intensity": 4, "raman_active": false, "kinetic_energy": "Gd 69%, Zr 24%"}, {"frequency_cm-1": 115, "symmetry": "Au", "relative_intensity": 3, "raman_active": false, "kinetic_energy": "Gd 73%, Zr 17%"}, {"frequency_cm-1": 116, "symmetry": "Ag", "relative_intensity": null, "raman_active": true, "kinetic_energy": "Gd 84%"}, {"frequency_cm-1": 119, "symmetry": "Au", "relative_intensity": 0, "raman_active": false, "kinetic_energy": "Gd 82%"}, {"frequency_cm-1": 121, "symmetry": "Ag", "relative_intensity": null, "raman_active": true, "kinetic_energy": "Gd 84%"}, {"frequency_cm-1": 128, "symmetry": "Au", "relative_intensity": 2, "raman_active": false, "kinetic_energy": "Gd 71%, O 19%"}, {"frequency_cm-1": 129, "symmetry": "Ag", "relative_intensity": null, "raman_active": true, "kinetic_energy": "Gd 62%, Zr 31%"}, {"frequency_cm-1": 136, "symmetry": "Au", "relative_intensity": 6, "raman_active": false, "kinetic_energy": "Gd 53%, O 23%, Zr 23%"}, {"frequency_cm-1": 142, "symmetry": "Ag", "relative_intensity": null, "raman_active": true, "kinetic_energy": "Gd 75%"}, {"frequency_cm-1": 144, "symmetry": "Ag", "relative_intensity": null, "raman_active": true, "kinetic_energy": "Gd 51%, Zr 41%"}, {"frequency_cm-1": 146, "symmetry": "Au", "relative_intensity": 7, "raman_active": false, "kinetic_energy": "Gd 43%, Zr 36%, O 21%"}, {"frequency_cm-1": 154, "symmetry": "Au", "relative_intensity": 8, "raman_active": false, "kinetic_energy": "O 43%, Gd 41%, Zr 16%"}, {"frequency_cm-1": 159, "symmetry": "Ag", "relative_intensity": null, "raman_active": true, "kinetic_energy": "Gd 56%, Zr 30%"}, {"frequency_cm-1": 164, "symmetry": "Ag", "relative_intensity": null, "raman_active": true, "kinetic_energy": "Gd 59%, Zr 28%"}, {"frequency_cm-1": 167, "symmetry": "Au", "relative_intensity": 10, "raman_active": false, "kinetic_energy": "Gd 66%, O 23%"}, {"frequency_cm-1": 173, "symmetry": "Ag", "relative_intensity": null, "raman_active": true, "kinetic_energy": "Gd 44%, Zr 36%, O 20%"}, {"frequency_cm-1": 175, "symmetry": "Au", "relative_intensity": 6, "raman_active": false, "kinetic_energy": "Gd 48%, Zr 45%"}, {"frequency_cm-1": 179, "symmetry": "Ag", "relative_intensity": null, "raman_active": true, "kinetic_energy": "Zr 43%, Gd 35%, O 22%"}, {"frequency_cm-1": 181, "symmetry": "Au", "relative_intensity": 5, "raman_active": false, "kinetic_energy": "Zr 53%, O 24%, Gd 23%"}, {"frequency_cm-1": 187, "symmetry": "Ag", "relative_intensity": null, "raman_active": true, "kinetic_energy": "Zr 51%, Gd 30%, O 19%"}, {"frequency_cm-1": 189, "symmetry": "Au", "relative_intensity": 16, "raman_active": false, "kinetic_energy": "Zr 38%, Gd 36%, O 26%"}, {"frequency_cm-1": 194, "symmetry": "Au", "relative_intensity": 15, "raman_active": false, "kinetic_energy": "Zr 47%, Gd 33%, O 20%"}, {"frequency_cm-1": 203, "symmetry": "Ag", "relative_intensity": null, "raman_active": true, "kinetic_energy": "Zr 38%, O 33%, Gd 29%"}, {"frequency_cm-1": 205, "symmetry": "Au", "relative_intensity": 5, "raman_active": false, "kinetic_energy": "O 46%, Gd 28%, Zr 26%"}, {"frequency_cm-1": 211, "symmetry": "Au", "relative_intensity": 9, "raman_active": false, "kinetic_energy": "Zr 41%, Gd 32%, O 27%"}, {"frequency_cm-1": 223, "symmetry": "Ag", "relative_intensity": null, "raman_active": true, "kinetic_energy": "Zr 43%, O 34%, Gd 23%"}, {"frequency_cm-1": 223, "symmetry": "Au", "relative_intensity": 14, "raman_active": false, "kinetic_energy": "Zr 44%, Gd 40%, O 16%"}, {"frequency_cm-1": 224, "symmetry": "Ag", "relative_intensity": null, "raman_active": true, "kinetic_energy": "Zr 47%, Gd 27%, O 26%"}, {"frequency_cm-1": 230, "symmetry": "Ag", "relative_intensity": null, "raman_active": true, "kinetic_energy": "Zr 51%, O 30%, Gd 19%"}, {"frequency_cm-1": 243, "symmetry": "Ag", "relative_intensity": null, "raman_active": true, "kinetic_energy": "Zr 53%, O 38%"}, {"frequency_cm-1": 247, "symmetry": "Au", "relative_intensity": 5, "raman_active": false, "kinetic_energy": "O 59%, Zr 32%"}, {"frequency_cm-1": 257, "symmetry": "Au", "relative_intensity": 100, "raman_active": false, "kinetic_energy": "O 63%, Zr 28%"}, {"frequency_cm-1": 265, "symmetry": "Ag", "relative_intensity": null, "raman_active": true, "kinetic_energy": "O 79%"}, {"frequency_cm-1": 266, "symmetry": "Ag", "relative_intensity": null, "raman_active": true, "kinetic_energy": "O 66%, Zr 29%"}, {"frequency_cm-1": 268, "symmetry": "Au", "relative_intensity": 6, "raman_active": false, "kinetic_energy": "O 61%, Zr 31%"}, {"frequency_cm-1": 273, "symmetry": "Au", "relative_intensity": 55, "raman_active": false, "kinetic_energy": "O 60%, Zr 33%", "motion": "stretches Zr–O"}, {"frequency_cm-1": 282, "symmetry": "Ag", "relative_intensity": null, "raman_active": true, "kinetic_energy": "O 75%, Zr 19%"}, {"frequency_cm-1": 282, "symmetry": "Au", "relative_intensity": 33, "raman_active": false, "kinetic_energy": "O 73%, Zr 20%"}, {"frequency_cm-1": 286, "symmetry": "Ag", "relative_intensity": null, "raman_active": true, "kinetic_energy": "O 71%, Zr 22%"}, {"frequency_cm-1": 290, "symmetry": "Au", "relative_intensity": 30, "raman_active": false, "kinetic_energy": "O 69%, Zr 23%"}, {"frequency_cm-1": 298, "symmetry": "Ag", "relative_intensity": null, "raman_active": true, "kinetic_energy": "O 83%"}, {"frequency_cm-1": 299, "symmetry": "Ag", "relative_intensity": null, "raman_active": true, "kinetic_energy": "O 77%, Zr 17%"}, {"frequency_cm-1": 308, "symmetry": "Ag", "relative_intensity": null, "raman_active": true, "kinetic_energy": "O 91%"}, {"frequency_cm-1": 313, "symmetry": "Ag", "relative_intensity": null, "raman_active": true, "kinetic_energy": "O 72%, Zr 22%"}, {"frequency_cm-1": 315, "symmetry": "Au", "relative_intensity": 32, "raman_active": false, "kinetic_energy": "O 80%, Zr 17%"}, {"frequency_cm-1": 315, "symmetry": "Ag", "relative_intensity": null, "raman_active": true, "kinetic_energy": "O 81%"}, {"frequency_cm-1": 324, "symmetry": "Au", "relative_intensity": 44, "raman_active": false, "kinetic_energy": "O 87%"}, {"frequency_cm-1": 328, "symmetry": "Ag", "relative_intensity": null, "raman_active": true, "kinetic_energy": "O 86%"}, {"frequency_cm-1": 328, "symmetry": "Ag", "relative_intensity": null, "raman_active": true, "kinetic_energy": "O 94%"}, {"frequency_cm-1": 331, "symmetry": "Au", "relative_intensity": 60, "raman_active": false, "kinetic_energy": "O 89%", "motion": "stretches Zr–O"}, {"frequency_cm-1": 340, "symmetry": "Au", "relative_intensity": 78, "raman_active": false, "kinetic_energy": "O 88%"}, {"frequency_cm-1": 341, "symmetry": "Au", "relative_intensity": 12, "raman_active": false, "kinetic_energy": "O 89%"}, {"frequency_cm-1": 346, "symmetry": "Au", "relative_intensity": 24, "raman_active": false, "kinetic_energy": "O 95%"}, {"frequency_cm-1": 349, "symmetry": "Ag", "relative_intensity": null, "raman_active": true, "kinetic_energy": "O 86%"}, {"frequency_cm-1": 351, "symmetry": "Au", "relative_intensity": 42, "raman_active": false, "kinetic_energy": "O 87%"}, {"frequency_cm-1": 359, "symmetry": "Au", "relative_intensity": 44, "raman_active": false, "kinetic_energy": "O 87%", "motion": "stretches Zr–O"}, {"frequency_cm-1": 360, "symmetry": "Ag", "relative_intensity": null, "raman_active": true, "kinetic_energy": "O 93%"}, {"frequency_cm-1": 364, "symmetry": "Au", "relative_intensity": 97, "raman_active": false, "kinetic_energy": "O 87%"}, {"frequency_cm-1": 369, "symmetry": "Au", "relative_intensity": 26, "raman_active": false, "kinetic_energy": "O 89%", "motion": "stretches Zr–O"}, {"frequency_cm-1": 370, "symmetry": "Ag", "relative_intensity": null, "raman_active": true, "kinetic_energy": "O 91%"}, {"frequency_cm-1": 379, "symmetry": "Au", "relative_intensity": 4, "raman_active": false, "kinetic_energy": "O 95%"}, {"frequency_cm-1": 381, "symmetry": "Ag", "relative_intensity": null, "raman_active": true, "kinetic_energy": "O 96%"}, {"frequency_cm-1": 387, "symmetry": "Au", "relative_intensity": 28, "raman_active": false, "kinetic_energy": "O 96%"}, {"frequency_cm-1": 392, "symmetry": "Ag", "relative_intensity": null, "raman_active": true, "kinetic_energy": "O 91%", "motion": "stretches Zr–O"}, {"frequency_cm-1": 394, "symmetry": "Au", "relative_intensity": 5, "raman_active": false, "kinetic_energy": "O 93%"}, {"frequency_cm-1": 399, "symmetry": "Ag", "relative_intensity": null, "raman_active": true, "kinetic_energy": "O 92%"}, {"frequency_cm-1": 403, "symmetry": "Au", "relative_intensity": 20, "raman_active": false, "kinetic_energy": "O 94%", "motion": "stretches Zr–O"}, {"frequency_cm-1": 406, "symmetry": "Ag", "relative_intensity": null, "raman_active": true, "kinetic_energy": "O 96%"}, {"frequency_cm-1": 409, "symmetry": "Au", "relative_intensity": 12, "raman_active": false, "kinetic_energy": "O 94%"}, {"frequency_cm-1": 419, "symmetry": "Ag", "relative_intensity": null, "raman_active": true, "kinetic_energy": "O 91%"}, {"frequency_cm-1": 422, "symmetry": "Au", "relative_intensity": 10, "raman_active": false, "kinetic_energy": "O 98%"}, {"frequency_cm-1": 431, "symmetry": "Ag", "relative_intensity": null, "raman_active": true, "kinetic_energy": "O 97%"}, {"frequency_cm-1": 442, "symmetry": "Au", "relative_intensity": 4, "raman_active": false, "kinetic_energy": "O 97%"}, {"frequency_cm-1": 451, "symmetry": "Ag", "relative_intensity": null, "raman_active": true, "kinetic_energy": "O 93%"}, {"frequency_cm-1": 458, "symmetry": "Ag", "relative_intensity": null, "raman_active": true, "kinetic_energy": "O 96%", "motion": "stretches Zr–O"}, {"frequency_cm-1": 464, "symmetry": "Ag", "relative_intensity": null, "raman_active": true, "kinetic_energy": "O 95%", "motion": "stretches Zr–O"}, {"frequency_cm-1": 469, "symmetry": "Ag", "relative_intensity": null, "raman_active": true, "kinetic_energy": "O 98%", "motion": "stretches Zr–O"}, {"frequency_cm-1": 477, "symmetry": "Au", "relative_intensity": 1, "raman_active": false, "kinetic_energy": "O 98%", "motion": "stretches Zr–O"}, {"frequency_cm-1": 483, "symmetry": "Au", "relative_intensity": 4, "raman_active": false, "kinetic_energy": "O 97%", "motion": "stretches Zr–O"}, {"frequency_cm-1": 483, "symmetry": "Ag", "relative_intensity": null, "raman_active": true, "kinetic_energy": "O 97%", "motion": "stretches Zr–O"}, {"frequency_cm-1": 498, "symmetry": "Au", "relative_intensity": 2, "raman_active": false, "kinetic_energy": "O 99%", "motion": "stretches Zr–O"}, {"frequency_cm-1": 500, "symmetry": "Ag", "relative_intensity": null, "raman_active": true, "kinetic_energy": "O 99%", "motion": "stretches Zr–O"}, {"frequency_cm-1": 502, "symmetry": "Au", "relative_intensity": 5, "raman_active": false, "kinetic_energy": "O 97%", "motion": "stretches Zr–O"}, {"frequency_cm-1": 507, "symmetry": "Ag", "relative_intensity": null, "raman_active": true, "kinetic_energy": "O 99%", "motion": "stretches Zr–O"}, {"frequency_cm-1": 510, "symmetry": "Au", "relative_intensity": 3, "raman_active": false, "kinetic_energy": "O 99%", "motion": "stretches Zr–O"}, {"frequency_cm-1": 521, "symmetry": "Ag", "relative_intensity": null, "raman_active": true, "kinetic_energy": "O 98%", "motion": "stretches Zr–O"}, {"frequency_cm-1": 533, "symmetry": "Ag", "relative_intensity": null, "raman_active": true, "kinetic_energy": "O 99%", "motion": "stretches Zr–O"}, {"frequency_cm-1": 538, "symmetry": "Au", "relative_intensity": 2, "raman_active": false, "kinetic_energy": "O 99%", "motion": "stretches Zr–O"}, {"frequency_cm-1": 538, "symmetry": "Ag", "relative_intensity": null, "raman_active": true, "kinetic_energy": "O 99%", "motion": "stretches Zr–O"}, {"frequency_cm-1": 553, "symmetry": "Au", "relative_intensity": 6, "raman_active": false, "kinetic_energy": "O 98%"}, {"frequency_cm-1": 556, "symmetry": "Au", "relative_intensity": 8, "raman_active": false, "kinetic_energy": "O 97%"}, {"frequency_cm-1": 569, "symmetry": "Ag", "relative_intensity": null, "raman_active": true, "kinetic_energy": "O 95%"}, {"frequency_cm-1": 575, "symmetry": "Au", "relative_intensity": 6, "raman_active": false, "kinetic_energy": "O 97%"}, {"frequency_cm-1": 595, "symmetry": "Au", "relative_intensity": 3, "raman_active": false, "kinetic_energy": "O 95%", "motion": "stretches Zr–O"}, {"frequency_cm-1": 607, "symmetry": "Ag", "relative_intensity": null, "raman_active": true, "kinetic_energy": "O 97%"}, {"frequency_cm-1": 616, "symmetry": "Ag", "relative_intensity": null, "raman_active": true, "kinetic_energy": "O 95%"}, {"frequency_cm-1": 623, "symmetry": "Au", "relative_intensity": 5, "raman_active": false, "kinetic_energy": "O 98%", "motion": "stretches Zr–O"}, {"frequency_cm-1": 641, "symmetry": "Ag", "relative_intensity": null, "raman_active": true, "kinetic_energy": "O 98%", "motion": "stretches Zr–O"}, {"frequency_cm-1": 651, "symmetry": "Au", "relative_intensity": 3, "raman_active": false, "kinetic_energy": "O 98%", "motion": "stretches Zr–O"}, {"frequency_cm-1": 664, "symmetry": "Ag", "relative_intensity": null, "raman_active": true, "kinetic_energy": "O 97%", "motion": "stretches Zr–O"}, {"frequency_cm-1": 700, "symmetry": "Ag", "relative_intensity": null, "raman_active": true, "kinetic_energy": "O 99%", "motion": "stretches Zr–O"}, {"frequency_cm-1": 707, "symmetry": "Au", "relative_intensity": 4, "raman_active": false, "kinetic_energy": "O 96%", "motion": "stretches Zr–O"}]}, "ground_state": {"method": "r²SCAN", "program": "dft", "energy_above_hull_meV_per_atom": 11, "magnetic_order": "antiferromagnetic", "kind_of_order_is_decided_in_this_method": false}, "notes_on_the_results": {"notes": ["The second strongest line, at 364 cm⁻¹, is 97% as strong as the strongest, so a small error could make them change places.", "The Born charges, as means over directions and each element's atoms, are 3.94 for Gd, 5.25 for Zr and −2.63 for O. A line's dipole needn't follow from the mean Born charges, since their principal values run from 4.28 to 6.25 for Zr and from −4.02 to −1.63 for O.", "The remaining notes are on the crystal's structure and ground state.", "The crystal lies 11 meV per atom above another structure of this formula, one built by analogy with a form of Y₄Zr₃O₁₂, in space group P-1 too but with its atoms arranged differently.", "The magnetic order is undecided, since the lowest states are too close to rank with confidence."]}, "run_times": {"this_property": ["r²SCAN finite-difference Γ-point phonons with their ground state (38 atoms, 24 k-points, spin-polarised): 77 min on 16 vCPUs (AMD EPYC).", "r²SCAN single point with Berry-phase polarisation, 115 runs (38 atoms, 32 k-points, spin-polarised): 30 s to 2.3 min each on 16 vCPUs, summing to 1.8 h.", "HSE06 single point (38 atoms, 9 k-points, spin-polarised): 67 s on 16 vCPUs (AMD EPYC).", "HSE06 DFPT permittivity and Born charges with their ground state (38 atoms, 9 k-points, further k-points of its own for the field's response, spin-polarised): 12 min on 32 vCPUs (AMD EPYC).", "Together these used 56 vCPU-hours."]}}